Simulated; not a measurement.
{"material": "amorphous Y₃Al₅O₁₂", "nominal_atomic_percent": {"Al": 25.0, "O": 60.0, "Y": 15.0}, "how_its_cells_were_made": "The learned potential PET-MAD-S 1.6 cooled 6 melts of about 100 atoms (starting temperature 3500 to 4000 K) at 77 to 89 K/ps, with its pressure corrected to DFT's, to 45% of their starting temperature, and then to 300 K in a few ps. VASP, in r²SCAN+rVV10 without spin, then relaxed each glass's atoms and volume at 0 K. Springs kept the hot anions from pairing. So fast a quench leaves more disorder than a real glass has, and the composition may really crystallise or unmix.", "cell": "Number 4 of 6. One cell's values scatter about the glass's.", "atoms_in_the_cell": {"Al": 25, "O": 60, "Y": 15}, "structure": {"method": "A learned potential's quench, last relaxed in r²SCAN+rVV10 by our DFT code.", "cubic_cell_side_angstrom": 10.547, "positions_angstrom": {"Al": [[7.3, 8.01, 3.14], [0.02, 4.35, 4.1], [2.9, 8.78, 6.62], [2.23, 1.62, 10.49], [0.54, 2.16, 8.39], [1.32, 1.95, 2.76], [2.87, 10.33, 8.88], [2.59, 9.23, 0.98], [5.07, 4.76, 10.18], [5.32, 1.61, 10.0], [8.08, 9.7, 4.84], [3.67, 4.43, 5.06], [7.17, 7.35, 10.5], [7.61, 5.13, 7.81], [10.51, 4.61, 7.08], [9.85, 7.08, 5.41], [5.65, 9.66, 0.81], [5.91, 1.73, 4.69], [9.07, 5.57, 1.52], [1.11, 7.19, 1.45], [2.01, 6.33, 4.23], [4.68, 9.48, 3.73], [7.73, 7.82, 7.51], [5.55, 3.61, 6.94], [2.87, 5.27, 7.74]], "O": [[5.62, 6.46, 0.07], [2.23, 8.68, 8.37], [8.17, 9.66, 2.89], [4.16, 9.39, 10.35], [1.67, 4.72, 4.85], [5.63, 8.61, 2.26], [3.48, 6.82, 7.05], [8.13, 7.08, 1.41], [1.98, 6.12, 2.49], [9.37, 5.38, 3.2], [3.86, 3.0, 4.15], [9.37, 3.06, 4.42], [8.45, 1.27, 0.55], [1.59, 9.77, 6.02], [3.74, 6.1, 4.32], [6.01, 4.58, 8.48], [0.0, 0.88, 2.3], [5.9, 8.14, 7.75], [4.87, 0.67, 3.8], [7.42, 6.33, 6.51], [5.18, 1.97, 6.32], [8.05, 9.46, 6.96], [6.7, 2.87, 3.52], [2.61, 2.24, 1.52], [5.46, 0.81, 1.01], [5.44, 4.75, 5.57], [0.86, 7.5, 4.7], [9.75, 7.59, 7.1], [7.95, 6.75, 9.01], [7.44, 3.57, 6.7], [4.12, 4.65, 1.33], [1.76, 1.23, 4.24], [3.88, 8.68, 5.13], [1.86, 10.48, 10.51], [0.65, 8.79, 1.82], [9.24, 4.6, 8.35], [8.51, 4.06, 0.86], [6.34, 8.92, 4.65], [6.48, 1.3, 8.77], [3.18, 9.27, 2.63], [1.12, 2.86, 9.9], [0.08, 6.0, 0.64], [6.38, 6.43, 3.51], [9.82, 5.3, 5.63], [3.89, 10.21, 7.36], [9.7, 10.46, 5.29], [3.49, 3.89, 6.84], [3.66, 1.48, 9.48], [1.61, 0.85, 8.05], [7.24, 0.77, 5.32], [2.54, 7.49, 0.44], [8.62, 7.87, 4.51], [9.96, 8.88, 9.56], [5.77, 3.18, 0.08], [1.17, 5.52, 7.93], [3.49, 5.22, 9.39], [0.62, 3.56, 2.56], [0.5, 2.98, 6.84], [9.5, 1.42, 8.29], [7.04, 9.08, 10.5]], "Y": [[6.09, 10.43, 7.19], [8.98, 1.87, 6.11], [10.31, 6.86, 9.09], [8.07, 2.67, 9.62], [9.28, 9.85, 0.94], [0.81, 9.79, 3.95], [4.79, 2.58, 2.24], [4.1, 7.53, 9.14], [5.37, 7.07, 5.67], [2.86, 1.45, 6.04], [1.94, 4.44, 0.9], [4.45, 6.62, 2.24], [10.42, 9.77, 7.53], [8.8, 2.38, 2.34], [7.55, 4.8, 4.62]]}}, "density": {"method": "The volume that VASP's r²SCAN+rVV10 gave after the learned potential's quench.", "known_error": "It was 4% from the measured density (root mean square) in 45 oxide glasses and dense films.", "g_per_cm3": 4.2}, "thermal_conductivity": {"method": "Calculated by the harmonic theory of Allen and Feldman, in r²SCAN+rVV10 without spin, by our plane-wave PAW DFT code. That relaxed the cell's atoms again at its volume, to 0.003 eV/Å, and found its force constants by perturbation theory, at 500 eV and Γ. They were interpolated to 4×4×4 wavevectors, with the long-ranged forces of the Born charges. A mode's diffusivity sums its couplings to the others by the heat flux, and we gave that sum's delta function a Gaussian's standard deviation of 1.3 meV, which is four spacings of the lower half of the modes. The modes have Bose–Einstein statistics, and the structure is frozen at every temperature. Anharmonicity, the long free paths of sound waves, any electrons' heat and a film's interfaces are left out.", "known_error": "It usually reads low, and it failed its check on films. For about 55 bulk oxide glasses at room temperature, it gave a median 0.8 of the measured value, and 0.65 to 1.1 for eight in ten. About a quarter of those were measured as diffusivities, which we multiplied by our own heat capacities. For 19 oxide and nitride films the median was 0.8 too, but that range was 0.5 to 1.6, and it predicted the changes between one laboratory's films no better than assuming none. In–Zn and In–Ga–Zn oxides read 0.45 to 0.75, and no oxide of Hf or Zr could be checked. Other temperatures are nearly unchecked, and the cold values can be much lower still, as Si₃N₄'s was at 100 K.", "at_300_k_w_per_m_k": 1.08, "along_x_y_and_z_at_300_k_w_per_m_k": [1.07, 1.08, 1.08], "by_temperature_w_per_m_k": {"100 K": 0.482, "150 K": 0.707, "200 K": 0.872, "250 K": 0.992, "300 K": 1.08, "400 K": 1.19, "500 K": 1.25, "600 K": 1.29}}, "dielectric_response": {"method": "Perturbation theory in r²SCAN+rVV10 by our DFT code, on a shifted 2×2×2 mesh, with the ions' part from the harmonic modes at Γ. One soft mode can dominate that part in a cell.", "known_error": "These weren't themselves checked against measurements. In 356 oxide cells both constants were a median 2% above those of a method in VASP, whose static constant erred by about 25% against measured oxides. That one was 1.6 to 1.8 times too high for five of nine films with much La or Zr, and only 0.4 to 0.6 of the four highest measured constants, those of Nb₂O₅, SrTa₂O₆, LaLuO₃ and a bismuth borate.", "electronic_dielectric_constant": 3.35, "static_dielectric_constant": 16.0, "mean_born_charges_e": {"Al": 2.74, "O": -2.07, "Y": 3.7}}, "run_times": ["r²SCAN+rVV10 relaxation, perturbation theory with a field and Allen–Feldman sums in our DFT code (100 atoms): 397 s on 16 vCPUs (AMD EPYC)."]}